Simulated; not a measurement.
{"formula": "Ag2MgSnSe4", "space_group": "I-42m", "property": "piezoelectric response", "method": {"name": "r²SCAN+rVV10, from the Berry phases and stresses of strained cells, the Born charges and the vibrations at Γ, at 0 K, with the response to a field in r²SCAN", "program": "dft", "known_error": "In our tests of r²SCAN on three crystals like wurtzite, d₃₃ was 2 to 20% from the measured one, and a soft crystal's coefficients, or those whose electrons' and atoms' parts largely cancel, can be much further off."}, "notes": ["The coefficients are the independent ones of one domain, in Voigt's notation, with x along a and y in the plane of a and b. e is for a held strain, and d for a free crystal.", "The values leave out spin–orbit coupling.", "The remaining notes are on the crystal's structure and ground state.", "r²SCAN+rVV10 puts Cu's and Ag's filled d levels too high, so such a compound's gap is typically 0.6 to 1.1 eV too narrow, and can close."], "caution": "The crystal's structure or ground state is in some doubt; see the notes after the results.", "structure": {"cell": {"a": 5.906, "c": 12.373}, "sites": [["Ag", "4d", 0, 0.5, 0.25], ["Mg", "2a", 0, 0, 0], ["Sn", "2b", 0, 0, 0.5], ["Se", "8i", 0.2475, 0.2475, 0.3788]], "relaxed_in": "r²SCAN+rVV10", "starting_structure": "a calculated one, made by putting other elements into a structure from the Materials Project or the Crystallography Open Database and relaxing it with the learned potential PET-OMat"}, "values": {"largest_longitudinal_e_C_per_m2": 0.27, "largest_longitudinal_d_pC_per_N": 8.3, "largest_shear_d_pC_per_N": 15.8, "size_of_hydrostatic_d_pC_per_N": 0.0, "largest_longitudinal_g_mV_m_per_N": 90.8, "largest_thickness_coupling_k2_percent": 1.1, "largest_shear_thickness_coupling_k2_percent": 4.1, "largest_clamped_film_e31f_C_per_m2": 0.3, "largest_harvesting_figure_GPa": 1.0, "e_C_per_m2": {"e14": -0.24, "e36": -0.22}, "d_pC_per_N": {"d14": -15.8, "d36": -11.3}, "elastic_constants_GPa": {"C11": 59.5, "C12": 48.4, "C13": 47.1, "C33": 66.1, "C44": 15.1, "C66": 19.8}}, "ground_state": {"method": "r²SCAN+rVV10", "program": "dft", "energy_above_hull_meV_per_atom": 32, "magnetic_order": "none"}, "notes_on_the_results": {"notes": ["The longitudinal e is largest in size along (x, y, z) = (0.58, 0.58, 0.58), at −0.27 C/m². Of that, +0.62 comes from the electrons with the atoms held, and −0.89 from the atoms' shifts.", "A plate's most nearly longitudinal thickness vibration has a coupling k² of up to 1.1%, with the plate's normal along (x, y, z) = (0.57, 0.57, 0.58). Along it, the static permittivity with the cell held is 9.9, and the stiffness against stretching is 74 GPa. A shear thickness vibration's k² is up to 4.1%, with the normal along the lattice's [110]. Its motion is along (x, y, z) = (0.00, 0.00, 1.00), with an e of 0.24 C/m² in size and a stiffness at zero field of 15.1 GPa. The static permittivity along that normal is 10.1.", "In a film that its substrate holds in the plane, the transverse coefficient e₃₁,f, which is the charge on its faces for a stretch in the plane, is up to 0.30 C/m² in size, with the film's normal along (x, y, z) = (0.59, 0.59, 0.56). With that normal, e₃₁,f is +0.30 C/m² for a stretch along (x, y, z) = (−0.39, −0.39, 0.83), against +0.27 for one across that. Of the +0.30, −0.72 comes from the electrons with the atoms held, and +1.02 from the atoms' shifts. The harvesting figure e₃₁,f²/ε is up to 1.0 GPa, with the normal along (x, y, z) = (0.59, 0.59, 0.56), where the film's relative permittivity is 10.0.", "In size, the largest longitudinal d is 8.3 pC/N, along (x, y, z) = (0.58, 0.58, 0.58). The largest voltage coefficient g of a plate with electrodes on its faces, which is d over the free crystal's permittivity, both along its normal, is 90.8 mV m/N, along (x, y, z) = (0.57, 0.57, 0.58). The largest shear coefficient of any cut is 15.8 pC/N in size, with the field along a, and the shear in the plane normal to the field. The crystal isn't polar, so an equal pressure on all sides gives no polarisation.", "The remaining notes are on the crystal's structure and ground state.", "Another structure of this formula, one from Alexandria in space group I-4, lies 13 meV per atom below the crystal."]}, "run_times": {"this_property": ["r²SCAN+rVV10 finite-difference Γ-point phonons with their ground state (8 atoms, 200 k-points): 81 s on 16 vCPUs (AMD EPYC).", "r²SCAN DFPT permittivity and Born charges with their ground state (8 atoms, 200 k-points, further k-points of its own for the field's response): 39 s on 16 vCPUs (AMD EPYC).", "r²SCAN+rVV10 single point with Berry-phase polarisation (8 atoms, 8×8×8 k-mesh): 2.1 min on 4 vCPUs (AMD EPYC).", "r²SCAN+rVV10 single point with Berry-phase polarisation, 4 runs (8 atoms, 8×8×8 k-mesh): 50 to 66 s each on 16 vCPUs (AMD EPYC), summing to 4.0 min.", "Together these used 1.7 vCPU-hours."]}}